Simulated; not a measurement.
{"formula": "Zn2Mo3O8", "space_group": "P6_3mc", "property": "relaxed structure and ground state", "method": {"name": "r²SCAN", "program": "dft", "in_general": "The crystal is relaxed with density functional theory in a plane-wave PAW code, using r²SCAN, a meta-GGA functional, with spin. DFT starts from a learned potential's guess (PET-MAD or PET-OMat) where that lies near the starting structure, and from the starting structure too where the guess goes far. A few collinear magnetic orders are tried wherever a moment survives, and the relaxation keeps the starting symmetry unless such an order lowers it. All this is at 0 K, for perfectly ordered crystals, without zero-point energy, spin–orbit coupling, a Hubbard U or long-range dispersion forces."}, "structure": {"cell": {"a": 5.762, "c": 9.928}, "sites": [["Zn", "2b", "1/3", "2/3", 0], ["Zn", "2b", "1/3", "2/3", 0.4327], ["Mo", "6c", 0.1453, 0.8547, 0.6988], ["O", "2a", 0, 0, 0.0568], ["O", "2b", "1/3", "2/3", 0.8044], ["O", "6c", 0.1665, 0.8335, 0.3158], ["O", "6c", 0.4884, 0.5116, 0.5838]], "relaxed_in": "r²SCAN", "starting_structure": "a measured one from the Crystallography Open Database", "before_relaxation": {"space_group": "P6_3mc", "cell": {"a": 5.784, "c": 9.9}, "sites": [["Zn", "2b", "1/3", "2/3", 0], ["Zn", "2b", "1/3", "2/3", 0.4353], ["Mo", "6c", 0.146, 0.854, 0.6986], ["O", "2a", 0, 0, 0.0567], ["O", "2b", "1/3", "2/3", 0.8034], ["O", "6c", 0.1672, 0.8328, 0.3152], ["O", "6c", 0.4884, 0.5116, 0.5823]]}}, "values": {"volume_Å3_per_atom": 10.98, "density_g_per_cm3": 6.36, "formation_energy_eV_per_atom": -1.996, "cohesive_energy_eV_per_atom": 5.27, "band_gap_eV": 1.92, "least_direct_gap_eV": 1.93, "magnetic_order": "none"}, "measured": ["Measured at an unlisted temperature: a = 5.784 Å and c = 9.900 Å (Abe et al., Journal of Solid State Chemistry, 2009; COD 1563740). The relaxed volume is 0.5% smaller. In the measured cell, the relaxed fractional coordinates put every atom within 0.03 Å of its measured place."], "notes_on_the_results": {"notes": ["Relaxed Zn₂Mo₃O₈: space group P6_3mc, 26 atoms in the primitive cell, 10.98 Å³ per atom, 6.36 g/cm³", "Neighbours: Zn1 has 4 O (1 at 1.94 and 3 at 1.96 Å) [ZnO₄ tetrahedron, angles 103 to 115°]. Zn2 has 6 O (3 at 2.03 and 3 at 2.16 Å) [ZnO₆ octahedron, angles 77 to 96°]. Mo has 6 O at 1.95 to 2.15 Å and 2 Mo at 2.51 Å [MoO₆ octahedron, uneven bonds, angles 79 to 101°]. O1 has 3 Mo at 2.02 Å. O2 has 1 Zn at 1.94 Å and 3 Mo at 2.15 Å. O3 has 2 Mo at 1.95 Å and 1 Zn at 2.03 Å. O4 has 2 Zn at 1.96 and 2.16 Å and 2 Mo at 2.08 Å. The shortest Zn–Mo distance is 3.24 Å and Zn–Zn 3.39 Å.", "Formation energy: −1.996 eV per atom, from hcp Zn (space group P6_3/mmc), bcc Mo (space group Im-3m) and O₂ molecules.", "Magnetism: no moments survive from a start with parallel spins.", "Band gap (r²SCAN): 1.92 eV, indirect, from a point near k = (0.33, 0.19, 0) to M. At their nearest, the two edges' k-points lie 0.23 Å⁻¹ apart. The least direct gap is 1.93 eV, at M. Here k is in the reciprocal axes of the conventional cell."]}, "run_times": {"this_calculation": ["The learned potential PET-MAD, first guess at the structure, which DFT may not use (26 atoms): 13 s on 4 vCPUs (AMD EPYC).", "r²SCAN single point, 2 runs (26 atoms): 40 s (48 k-points, spin-polarised) and 41 s (196 k-points) on 4 vCPUs (Intel Xeon).", "r²SCAN relaxation (26 atoms, 48 k-points, 6 steps): 7 s on 16 vCPUs (AMD EPYC).", "r²SCAN single point with band energies (26 atoms, 48 k-points, bands at 50 k-points): 18 s on 16 vCPUs (Intel Xeon).", "r²SCAN single point with band energies (26 atoms, 48 k-points, bands at 24 k-points): 23 s on 4 vCPUs (AMD EPYC).", "Together these used 14 vCPU-minutes."]}}